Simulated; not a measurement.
{"material": "amorphous Y₀.₆B₀.₄O₁.₂₉N₀.₁₄ on 4H-SiC", "family": "amorphous insulators on GaN and silicon carbide", "design": {"channel": "4H-SiC", "host": "Y", "guest": "B", "share": 0.4, "nitrogen": 0.1}, "what": "one cell of amorphous Y₀.₆B₀.₄O₁.₂₉N₀.₁₄", "formula": "Y27B18N7O57", "method": "Quenched from the melt with the learned potential PET-MAD, which also gave the vibrations, and relaxed with its cell in r²SCAN (our DFT code). The gap with vibrations is from one snapshot, so its difference from the gap at rest is noisy. A gap is at Γ. It passes over one filled level for every 20 anions, and up to as many empty ones that are spread over fewer than ten atoms. The optical permittivity is from r²SCAN in VASP.", "check_against_measurements": {"summary": "Barriers for holes were compared with 18 photoemission values from three groups, mostly of simple oxides on GaN. A change of insulator within one group's values was 0.63 eV off, against 1.03 eV for predicting no change, but among the metal oxides alone it was hardly better than predicting no change. Barriers for electrons failed the same check (1.6 eV off, no better than no change), and oxynitrides, the interface's own dipole and the other properties are unchecked.", "properties": {"barrier for holes": {"bar": "missed, with an error in a change of 0.63 eV, where 0.5 was allowed and predicting no change gives 1.03", "least_change_taken_as_resolved": "0.65 eV"}}, "failed": {"barrier for electrons": "an error in a change of 1.63 eV, against a bar of 0.50 and 1.60 for predicting no change"}}, "known_limit": "Against 12 measured cases on GaN and SiC, ten of this method's conduction edges were within about 0.8 eV, as often high as low. MgO's was about 3 eV too low, and that of an oxide of Al and Ti 1.5 eV too high. So a change in the barrier for electrons between insulators was no better than predicting none.", "caveats": ["By our own rule, a cell is partly crystallised if its cations' strongest Bragg peak is over half a perfect crystal's. Glassy ones have 0.15 to 0.4 of it, and some lie between.", "The hybrid's gaps of these glasses can miss those of real films by about 2 eV either way. Silica's is 9.9 eV against a measured 8.9 (Afanas'ev and Stesmans, 2000), and MgO's barriers on GaN are 2.3 eV for holes and 0.1 for electrons, against a measured 1.2 and 2.8 (Supardan and colleagues, 2019)."], "quench_ps": 14.4, "partly_crystallised": false, "density_g_cm3": 4.217, "optical_permittivity_zz": 3.476, "gap_ev": {"r2scan": 4.23, "hse06": 5.152, "dielectric_dependent_pbe0": 6.208, "dielectric_dependent_pbe0_with_vibrations": 5.811}, "cations": {"B": {"anions_around": 3.0, "median_bond_angstrom": 1.383}, "Y": {"anions_around": 7.037, "median_bond_angstrom": 2.348}}, "largest_force_left_ev_angstrom": 0.064, "structure_from_learned_potential": {"lattice_angstrom": [[11.322, 0.0, 0.0], [0.0, 11.322, 0.0], [0.0, 0.0, 11.322]], "sites_fractional": [["B", 0.2848, 0.3451, 0.1091], ["Y", 0.5407, 0.9876, 0.7549], ["B", 0.4203, 0.4415, 0.3903], ["O", 0.1544, 0.3127, 0.3978], ["O", 0.4011, 0.6234, 0.8794], ["O", 0.4238, 0.3464, 0.4652], ["O", 0.9178, 0.3189, 0.1106], ["O", 0.7593, 0.5206, 0.4939], ["O", 0.6755, 0.8889, 0.1488], ["B", 0.8436, 0.5778, 0.4268], ["O", 0.4773, 0.0924, 0.5927], ["O", 0.2777, 0.1277, 0.5493], ["Y", 0.2675, 0.5494, 0.7436], ["O", 0.3997, 0.0551, 0.8659], ["B", 0.7232, 0.1619, 0.8031], ["Y", 0.8581, 0.6592, 0.2065], ["O", 0.5729, 0.8773, 0.9161], ["O", 0.8576, 0.0332, 0.3662], ["Y", 0.5081, 0.4082, 0.6694], ["B", 0.6562, 0.1677, 0.0171], ["Y", 0.9541, 0.328, 0.3251], ["O", 0.791, 0.9081, 0.5602], ["O", 0.0054, 0.7496, 0.663], ["O", 0.2848, 0.8631, 0.9802], ["O", 0.3056, 0.1298, 0.0627], ["O", 0.1017, 0.4832, 0.8235], ["O", 0.8233, 0.7022, 0.4145], ["B", 0.9762, 0.0613, 0.3517], ["O", 0.4225, 0.5956, 0.6363], ["Y", 0.1803, 0.306, 0.6014], ["O", 0.5235, 0.4731, 0.3315], ["O", 0.6713, 0.1127, 0.9076], ["N", 0.9353, 0.5291, 0.3567], ["O", 0.2083, 0.7527, 0.7214], ["Y", 0.1453, 0.5789, 0.4071], ["Y", 0.3559, 0.2513, 0.8819], ["Y", 0.0073, 0.1012, 0.0779], ["O", 0.7823, 0.747, 0.8673], ["O", 0.9131, 0.821, 0.0928], ["O", 0.0053, 0.3506, 0.6858], ["O", 0.3254, 0.5115, 0.3664], ["Y", 0.5886, 0.6887, 0.8177], ["O", 0.8277, 0.0615, 0.0845], ["B", 0.1891, 0.339, 0.2862], ["Y", 0.0643, 0.4246, 0.0139], ["O", 0.0603, 0.2363, 0.9401], ["O", 0.0561, 1.0, 0.4184], ["O", 0.7202, 0.2724, 0.0382], ["N", 0.2684, 0.3894, 0.0058], ["Y", 0.672, 0.7715, 0.5181], ["B", 0.3597, 0.0592, 0.6042], ["O", 0.5506, 0.8133, 0.6661], ["Y", 0.367, 0.7701, 0.5814], ["Y", 0.2293, 0.9538, 0.8246], ["B", 0.4464, 0.5981, 0.9893], ["O", 0.0114, 0.1429, 0.2701], ["O", 0.4942, 0.7516, 0.4227], ["Y", 0.2117, 0.7178, 0.0763], ["Y", 0.7057, 0.0573, 0.2411], ["O", 0.9994, 0.7916, 0.2814], ["B", 0.9992, 0.4329, 0.7758], ["N", 0.2873, 0.2821, 0.2164], ["O", 0.1204, 0.4166, 0.2224], ["Y", 0.4383, 0.9674, 0.0392], ["Y", 0.8124, 0.391, 0.6438], ["N", 0.8909, 0.4788, 0.8228], ["N", 0.5721, 0.5765, 0.9965], ["O", 0.7668, 0.2766, 0.2434], ["Y", 0.2062, 0.8994, 0.3362], ["B", 0.6001, 0.7965, 0.1708], ["O", 0.6077, 0.1639, 0.3778], ["O", 0.1854, 0.1617, 0.7829], ["B", 0.4974, 0.8754, 0.4007], ["O", 0.6459, 0.307, 0.581], ["O", 0.3719, 0.6063, 0.0849], ["O", 0.3921, 0.9308, 0.4177], ["Y", 0.7354, 0.1029, 0.5235], ["B", 0.9993, 0.8495, 0.1737], ["Y", 0.4402, 0.6415, 0.2619], ["B", 0.8028, 0.2911, 0.1301], ["B", 0.2957, 0.1539, 0.1785], ["B", 0.656, 0.5951, 0.0897], ["O", 0.4816, 0.8243, 0.1798], ["O", 0.8484, 0.2678, 0.4783], ["O", 0.0927, 0.9235, 0.1506], ["Y", 0.952, 0.8434, 0.4815], ["B", 0.0975, 0.1502, 0.8647], ["O", 0.3373, 0.9542, 0.6622], ["O", 0.7713, 0.2675, 0.7972], ["Y", 0.4165, 0.1558, 0.4087], ["O", 0.6546, 0.5207, 0.739], ["N", 0.1591, 0.7693, 0.5062], ["O", 0.5792, 0.12, 0.0938], ["O", 0.3045, 0.0697, 0.2632], ["B", 0.123, 0.7555, 0.6285], ["Y", 0.7612, 0.9056, 0.9773], ["O", 0.2486, 0.7234, 0.2639], ["O", 0.0596, 0.0346, 0.8916], ["O", 0.0497, 0.6226, 0.0237], ["Y", 0.6622, 0.3532, 0.3985], ["O", 0.7134, 0.0805, 0.7151], ["O", 0.5279, 0.3276, 0.8492], ["Y", 0.95, 0.6626, 0.848], ["Y", 0.6981, 0.4273, 0.9067], ["O", 0.7625, 0.5323, 0.0824], ["O", 0.6076, 0.9234, 0.3944], ["O", 0.3214, 0.3611, 0.7209], ["O", 0.1724, 0.5026, 0.5753], ["N", 0.6466, 0.6791, 0.1871]]}, "structure_after_r2scan": {"lattice_angstrom": [[12.123, 0.047, -0.482], [0.047, 10.163, -0.27], [-0.482, -0.27, 11.548]], "sites_fractional": [["B", 0.2346, 0.3633, 0.0714], ["Y", 0.5287, 0.0036, 0.7759], ["B", 0.4058, 0.4512, 0.419], ["O", 0.1309, 0.3769, 0.3578], ["O", 0.3731, 0.6246, 0.9095], ["O", 0.3756, 0.3482, 0.4813], ["O", 0.8848, 0.4255, 0.1315], ["O", 0.7257, 0.5773, 0.5336], ["O", 0.7284, 0.8338, 0.1824], ["B", 0.7916, 0.6127, 0.4454], ["O", 0.4503, 0.1277, 0.6232], ["O", 0.2709, 0.1028, 0.5282], ["Y", 0.2531, 0.5367, 0.766], ["O", 0.3988, 0.0319, 0.8913], ["B", 0.7303, 0.1331, 0.7872], ["Y", 0.8329, 0.6326, 0.2017], ["O", 0.5703, 0.8483, 0.9386], ["O", 0.8674, 0.0373, 0.359], ["Y", 0.4855, 0.3619, 0.6679], ["B", 0.7281, 0.1198, 0.0157], ["Y", 0.9348, 0.3473, 0.3725], ["O", 0.8464, 0.9516, 0.5888], ["O", 0.0348, 0.7682, 0.6362], ["O", 0.2957, 0.8629, 0.0242], ["O", 0.3638, 0.1678, 0.0893], ["O", 0.1078, 0.3824, 0.739], ["O", 0.8104, 0.7455, 0.4437], ["B", 0.9728, 0.0742, 0.3324], ["O", 0.4204, 0.5755, 0.6877], ["Y", 0.1974, 0.3202, 0.5588], ["O", 0.4897, 0.4424, 0.3468], ["O", 0.7104, 0.0776, 0.8917], ["N", 0.8261, 0.5197, 0.3607], ["O", 0.2205, 0.7491, 0.7137], ["Y", 0.1709, 0.6134, 0.3943], ["Y", 0.3432, 0.2367, 0.8886], ["Y", 0.9942, 0.0365, 0.0746], ["O", 0.7955, 0.7745, 0.8024], ["O", 0.9315, 0.7962, 0.0934], ["O", 0.0088, 0.3835, 0.5579], ["O", 0.3531, 0.5721, 0.424], ["Y", 0.5394, 0.6586, 0.8251], ["O", 0.8152, 0.0321, 0.0647], ["B", 0.1654, 0.3975, 0.2493], ["Y", 0.0382, 0.4151, 0.9088], ["O", 0.0342, 0.1895, 0.9483], ["O", 0.0593, 0.0323, 0.4037], ["O", 0.7741, 0.2584, 0.0291], ["N", 0.2294, 0.4015, 0.9659], ["Y", 0.7134, 0.807, 0.6079], ["B", 0.35, 0.0595, 0.6085], ["O", 0.5461, 0.8079, 0.6903], ["Y", 0.3795, 0.7413, 0.581], ["Y", 0.2501, 0.9142, 0.8462], ["B", 0.4256, 0.5771, 0.0098], ["O", 0.9865, 0.153, 0.2422], ["O", 0.5318, 0.743, 0.4572], ["Y", 0.2128, 0.6962, 0.0894], ["Y", 0.7145, 0.0532, 0.2344], ["O", 0.9929, 0.741, 0.2888], ["B", 0.0129, 0.4266, 0.6734], ["N", 0.2325, 0.3083, 0.1791], ["O", 0.1438, 0.5184, 0.2042], ["Y", 0.4552, 0.969, 0.0624], ["Y", 0.772, 0.4195, 0.6533], ["N", 0.9353, 0.5003, 0.7406], ["N", 0.5375, 0.5274, 0.0001], ["O", 0.7792, 0.2772, 0.2353], ["Y", 0.2282, 0.9453, 0.3656], ["B", 0.6289, 0.7774, 0.2007], ["O", 0.6173, 0.1661, 0.3477], ["O", 0.1846, 0.1195, 0.833], ["B", 0.523, 0.8766, 0.4521], ["O", 0.6097, 0.3016, 0.5478], ["O", 0.3761, 0.5936, 0.1112], ["O", 0.4182, 0.9302, 0.4351], ["Y", 0.7397, 0.1106, 0.5244], ["B", 0.0074, 0.8077, 0.1903], ["Y", 0.4478, 0.6613, 0.2849], ["B", 0.8155, 0.3222, 0.1352], ["B", 0.3092, 0.1927, 0.1866], ["B", 0.624, 0.5914, 0.0751], ["O", 0.5391, 0.8586, 0.2182], ["O", 0.8117, 0.2944, 0.4895], ["O", 0.0957, 0.891, 0.1823], ["Y", 0.9613, 0.8684, 0.4768], ["B", 0.0916, 0.0954, 0.8866], ["O", 0.3458, 0.9506, 0.6738], ["O", 0.7719, 0.2547, 0.7802], ["Y", 0.4636, 0.1535, 0.4305], ["O", 0.6356, 0.4843, 0.7628], ["N", 0.1798, 0.8026, 0.5044], ["O", 0.6268, 0.103, 0.0697], ["O", 0.3245, 0.1183, 0.2819], ["B", 0.1465, 0.7708, 0.6146], ["Y", 0.7486, 0.837, 0.9761], ["O", 0.2711, 0.7498, 0.2781], ["O", 0.0644, 0.9624, 0.8983], ["O", 0.0919, 0.6276, 0.9251], ["Y", 0.6674, 0.3804, 0.378], ["O", 0.6837, 0.0586, 0.6953], ["O", 0.5174, 0.2591, 0.8383], ["Y", 0.9693, 0.7157, 0.7979], ["Y", 0.6503, 0.3717, 0.916], ["O", 0.7219, 0.6132, 0.0198], ["O", 0.6132, 0.9546, 0.4787], ["O", 0.3161, 0.335, 0.7221], ["O", 0.2021, 0.5312, 0.5724], ["N", 0.6197, 0.6354, 0.1959]]}, "run_times": ["r²SCAN and HSE06 on the channel's crystal in our DFT code (8 atoms): 8 s on 16 vCPUs (Intel Xeon).", "melt, quench and vibrations of the glass with PET-MAD, 6 runs (109 atoms): 1,598 to 2,166 s each on 4 vCPUs (AMD EPYC).", "r²SCAN relaxation of the glass in our DFT code, 6 runs (109 atoms): 165 to 963 s each on 16 vCPUs (AMD EPYC, Intel Xeon).", "levels of the glass in our DFT code, once with HSE06 and twice with dielectric-dependent PBE0, 6 runs (109 atoms): 217 to 630 s each on 16 vCPUs (AMD EPYC, Intel Xeon).", "melt and quench of the insulator on the channel with PET-MAD, 10 runs (284 atoms): 657 to 2,037 s each on 16 vCPUs (AMD EPYC, Intel Xeon).", "r²SCAN relaxation of the stack in our DFT code, 10 runs (380 atoms): 227 to 508 s each on 16 vCPUs (AMD EPYC, Intel Xeon)."]}